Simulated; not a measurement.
{"formula": "Ti2SnP", "space_group": "R3m", "property": "optical response and colour of a metal", "method": {"name": "r²SCAN", "program": "dft", "known_error": "In our tests on 21 metals, its reflectance near 633 nm missed the measured one by 4 percentage points in the median, but by 19 to 28 in copper, TiN and AuAl₂, and in an earlier test by 38 in VN."}, "notes": ["The spectrum is that of independent particles, without local fields or spin–orbit coupling. The free electrons' damping isn't calculated, but taken as 0.1 eV. The transitions between bands are smeared by 0.1 eV, and their lifetimes, which would smooth peaks and dips, are left out.", "A reflectance is a flat surface's at normal incidence, and the colour is that of its mirror reflection in daylight. They and ε are means over polarisations. The film is free-standing and has that mean ε, and the sunlight is AM1.5G. The sphere is far smaller than the wavelength, and a value for a range is a mean over photon energy. The dip is the lowest clear local minimum from 390 to 750 nm, and its place is only rough.", "The lowest plasmon is taken as the first energy at which ε₁ rises through zero with an ε₂ under 2, or under 5 if that zero is sharp. The strongest peak of energy loss can lie far higher. Over 8 eV ε₁ often grazes zero, so the plasmon can be many eV wide, and another zero could have counted. Its energy hasn't been tested against measurement.", "The remaining notes are on the crystal's structure and ground state.", "r²SCAN puts grey tin, the reference for Sn, about 0.1 eV per atom too far below white tin, the metal (against the real difference in Mehl et al., arXiv:2010.07168). So a metal's formation energy can be about 0.1 eV too high for each Sn atom, as our fit to measured intermetallics also finds, with a wide scatter. That changes its energy above the hull only where elemental Sn is a competing phase."], "values": {"unscreened_plasma_energy_of_free_electrons_eV": 3.74, "least_unscreened_plasma_energy_over_polarisations_eV": 2.89, "polarisation_of_plasmon_and_onset": "across c", "lowest_plasmon_eV": 17.78, "interband_onset_eV": null, "reflectance_percent": {"450 nm": 46, "550 nm": 49, "633 nm": 51, "650 nm": 51}, "permittivity_at_633_nm": {"ε1": 5.2, "ε2": 22}, "dip_in_reflectance": {"wavelength_nm": 460, "reflectance_percent": 46}, "interband_ε2": {"0.5 eV": 36, "0.75 eV": 34, "1 eV": 23, "1.25 eV": 20, "1.5 eV": 22, "2 eV": 21, "3 eV": 19, "5 eV": 10}, "colour_CIELAB": {"L*": 75, "a*": 1, "b*": 2, "C*": 3}, "sunlight_absorbed_by_an_opaque_piece_percent": 47, "daylight_through_a_10_nm_film_percent": 24, "width_of_hyperbolic_range_eV": 0.0, "absorption_of_a_small_sphere_in_water_um2_per_um3": {"400 to 700 nm": 12, "700 to 1350 nm": 5.4}, "mean_interband_ε2_from_800_to_2500_nm": 27}, "structure": {"cell": {"a": 3.428, "c": 21.216}, "sites": [["Ti", "3a", 0, 0, 0], ["Ti", "3a", 0, 0, 0.2049], ["Sn", "3a", 0, 0, 0.4344], ["P", "3a", 0, 0, 0.6028]], "relaxed_in": "r²SCAN", "starting_structure": "a calculated one from the Alexandria database"}, "ground_state": {"method": "r²SCAN", "program": "dft", "energy_above_hull_meV_per_atom": 85, "magnetic_order": "none"}, "notes_on_the_results": {"notes": ["The free electrons' plasma energy is 3.74 eV (4.1 across c and 2.9 along c). The plasmon is given for light polarised across c, where the crystal conducts best. That polarisation's ε₁ first rises through zero at 1.00 eV, but with an ε₂ of 21 that is too damped to count as a plasmon. The lowest zero that is sharp, or has little loss, is the plasmon at 17.78 eV.", "For light polarised across c, the ε₂ of the transitions between bands is already over 1 at 0.3 eV, the lowest energy that is looked at, so no onset is given. A clear window, in which it stays under 1 just above the plasmon, is looked for only where the plasmon lies under 5 eV.", "At 633 nm, depending on the polarisation, it reflects 54% across c and 47% along c, a contrast of 7 points.", "The absorption of a small sphere of it in water has no strong, clear peak between 0.5 and 5 eV, but rises to 52 μm² per μm³ by 5 eV. The sphere's plasmon needs ε₁ near −3.5 and a small ε₂.", "From 3.62 eV to 4.51 eV, ε₁ is negative for one polarisation and positive for another, and that is the widest of several such stretches. But to count as hyperbolic it has to be larger in size than ε₂ in both, and no such range is 0.05 eV wide. Within that stretch it comes nearest at 4.04 eV, where ε is −3.2 + 14i across c and 2.7 + 15i along c."]}, "run_times": {"this_property": ["r²SCAN single point with independent-particle optics (4 atoms, 800 k-points, 54 bands, k·p interpolation between the k-points): 33 s on 4 vCPUs (AMD EPYC)."]}}